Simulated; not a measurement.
{"formula": "LaPd2SnSb", "space_group": "P4/nmm", "property": "band gap", "method": {"name": "HSE06, without phonons or spin–orbit coupling, but for the values that name the coupling", "program": "dft", "known_error": "In our tests HSE06 closed several narrow gaps, of up to 0.3 eV, and an optical one of 0.75 eV. A zero can also be false where the real crystal has a lower symmetry."}, "values": {"band_gap_eV": 0.0, "band_gap_with_spin_orbit_eV": 0.0}, "structure": {"origin_choice": 2, "cell": {"a": 4.555, "c": 10.927}, "sites": [["La", "2c", 0.25, 0.25, 0.2386], ["Pd", "2a", 0.75, 0.25, 0], ["Pd", "2c", 0.25, 0.25, 0.6311], ["Sn", "2b", 0.75, 0.25, 0.5], ["Sb", "2c", 0.25, 0.25, 0.8695]], "relaxed_in": "r²SCAN", "starting_structure": "a calculated one from the Open Quantum Materials Database"}, "ground_state": {"method": "r²SCAN", "program": "dft", "energy_above_hull_meV_per_atom": 5, "band_gap_eV": 0.0, "band_gap_with_spin_orbit_eV": 0.0, "magnetic_order": "none"}, "notes_on_the_results": {"notes": ["When HSE06 is made self-consistent with spin–orbit coupling, there is still no gap."]}, "run_times": {"this_property": ["HSE06 single point with band energies (10 atoms, 72 k-points, bands at 9 k-points): 35 s on 16 vCPUs (AMD EPYC).", "r²SCAN+SOC single point with band energies (10 atoms, 150 k-points, with a search for the band edges over many further k-points): 42 s on 16 vCPUs (AMD EPYC).", "HSE06+SOC single point with band energies (10 atoms, 72 k-points, bands at 3 k-points): 2.7 min on 32 vCPUs (AMD EPYC).", "Together these used 1.8 vCPU-hours."]}}